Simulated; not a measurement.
{"formula": "Bi2O2(SeO4)", "space_group": "Ccce", "property": "point defect", "of": {"defect": "N on O's site", "site": ["O", "16i", 0.1569, 0.1803, 0.4063]}, "method": {"name": "r²SCAN supercell at one k-point, searched from several starting structures in PBEsol, relaxed in VASP, given its energies by single points in our DFT code, corrected for its size, and set against HSE06's band edges", "program": "VASP 6.6.1 for the supercells' structures, with our DFT code for their energies, our DFT code for the band edges and the permittivity, and pydefect 0.10.1 for the correction", "known_error": "Twenty-four acceptors' levels were 0.26 eV from measured ones on average, and mostly too deep; formation energies were 0.5 eV off for Schottky and Frenkel pairs, nearly all in halides, and a like calculation of neutral oxygen vacancies was 0.8 eV off. All those tests but the oxygen vacancies' had VASP's energies for the supercells, and not our DFT code's. The cells weren't relaxed again in our DFT code, which would usually change the energies only slightly."}, "notes": ["No charge more positive than +3 was calculated, though it may reach one, so a level may be missing, and the formation energy too high. Only the nearest neighbours are listed, so longer bonds may be left out. In such a compound of Bi, HSE06's gap may be too wide as well as too narrow, and the levels' depths err with it. The edges' error also passes into the formation energies of charged states, and of those with a shallow or localised carrier.", "The remaining notes are on the crystal's structure and ground state.", "With spin–orbit coupling a gap in r²SCAN is usually too narrow, so it needn't be nearer the real one than the gap without."], "caution": "Some of these results are doubtful; see the notes after them.", "structure": {"origin_choice": 2, "cell": {"a": 5.727, "b": 15.221, "c": 5.746}, "sites": [["Bi", "8f", 0, 0.5788, 0.25], ["Se", "4a", 0, 0.25, 0.25], ["O", "8h", 0.25, 0, 0.0116], ["O", "16i", 0.1569, 0.1803, 0.4063]], "relaxed_in": "r²SCAN", "starting_structure": "a guess, made by putting other elements into another crystal's structure, and relaxing or resizing it with learned potentials"}, "values": {"host_band_gap_eV": 3.53, "stable_charges": null, "transition_levels": [{"charges": "+3/-1", "above_valence_band_eV": null, "below_conduction_band_eV": null}], "formation_energy_with_fermi_level_at_valence_band_top_eV": {"+3": null, "+2": null, "+1": null, "0": 5.43, "-1": 6.51}, "formation_energy_with_fermi_level_in_mid_gap_eV": null, "growth_for_these_energies": {"chemical_potentials_from_elements_at_0_K_eV": {"N": -1.03, "O": -0.28}, "in_equilibrium_with": ["the phases into which the crystal would decompose, in its place", "N₂ gas at 1000 K and 1 bar", "solid Bi₁₄O₁₆(SeO₄)₅ (structure by analogy)", "solid Bi₂O(SeO₄)₂ (structure by analogy)", "solid Bi₂O₂(SeO₃) from the Materials Project"]}}, "ground_state": {"method": "r²SCAN", "program": "our DFT code", "energy_above_hull_meV_per_atom": 9, "magnetic_order": "none"}, "notes_on_the_results": {"notes": ["Charges from +3 to −1 were calculated, in a supercell of 72 atoms whose images lie 10.0 Å apart. There, at one mean-value k-point, away from Γ, VASP relaxed 17 defect structures with PBEsol, and then, with r²SCAN, the best at each charge that the defect held. A relaxation stops, often at its first step in the second functional, once it is predicted to gain under 4 meV more in the first or 8 meV in the second, and that gain is counted. One that runs out of steps may have up to 50 meV left. The size correction (after Kumagai and Oba) uses a static permittivity of 23 to 63 by axis. Of two sites it is on the one that is lowest at a charge of −1, by 0.27 eV in PBEsol. Its other charges were started only there, and on another site its levels may differ.", "Aligned by the mean electrostatic potential, HSE06's valence-band top lies 0.53 eV below r²SCAN's, and its conduction-band bottom 0.29 eV above r²SCAN's, whose gap is 2.70 eV with the supercell's settings. These values leave out spin–orbit coupling, which narrows the ground state's gap by 0.48 eV. Unless it is said below, a deep level stays put while those edges move, so its depth changes by that edge's shift.", "The formation energies and levels are from single points in our DFT code with r²SCAN, at the same k-point, on the structures that VASP relaxed: the perfect cell's and the defect's at charges of +3, +2, +1, 0 and −1. The elements' energies are our DFT code's too, as the chemical potentials are. The structures, the spins and the orbitals that decide which states count are VASP's. So are r²SCAN's own gap and band edges above.", "At a charge of −1, it has 1 Se at 1.70 Å, where O had 1 Se at 1.65 Å. At a charge of +3, it has 2 O at 1.22 to 1.34 Å, where O had 1 Se at 1.65 Å (of which 1 Se is now 3.21 Å away), and lies 1.4 Å off the site, and one O atom has moved 2.0 Å off its site.", "At a charge of +1 it or the atoms near it can rearrange, but the best such structure that was found didn't come out stable: it has 1 O at 1.47 Å and 1 Se at 1.77 Å, where O had 1 Se at 1.65 Å, and lies 0.5 Å off the site.", "By these energies the crystal can't form from O₂ at 1000 K and 1 bar (−1.10 eV for O), so, of the growths that its competing phases allow, the one that needs the least of that gas is taken, whether or not it is the best. These energies put the crystal 9 meV per atom above its competing phases of other formulas, which is within the functional's error, so it is taken as level with them, which narrows the chemical potentials' range or fixes them.", "With the Fermi level near enough to the valence-band top its energy is below zero, so it would form until it had pushed the Fermi level back.", "With two or more holes, this defect may have a lower structure than the search found, since the atoms around it can then bond or move in more ways than were tried. So the values that this is likeliest to change aren't given, and the others are for the structures that were found.", "The remaining notes are on the crystal's structure and ground state.", "Without spin–orbit coupling, a wide gap in r²SCAN of an oxide of Bi is typically within about 10% of the measured edge of absorption."]}, "run_times": {"this_property": ["Our DFT code, r²SCAN single point, 2 runs (18 atoms): 10 s (36 k-points) and 22 s (160 k-points) on 4 vCPUs (AMD EPYC).", "Our DFT code, HSE06 single point with band energies (18 atoms, 36 k-points, bands at 3 k-points): 70 s on 16 vCPUs (AMD EPYC).", "Our DFT code, r²SCAN single point with band energies (18 atoms, 72 k-points, bands at 4 k-points): 17 s on 4 vCPUs (AMD EPYC).", "Our DFT code, r²SCAN DFPT Γ-point phonons, permittivity and Born charges with their ground state (18 atoms, 75 k-points, further k-points of its own for the field's response): 56 s on 16 vCPUs (AMD EPYC).", "pydefect, finite-size charge corrections, 19 runs: 2 to 3 s each on 4 vCPUs (AMD EPYC), summing to 43 s.", "Our DFT code, r²SCAN single point, 6 runs (72 atoms, 1 k-point): from 45 s (charged cell) to 2.0 min (spin-polarised, charged cell) on 4 vCPUs (Intel Xeon), summing to 7.2 min.", "Its runs, timed or not, include those on the perfect crystal, and any on an element, but not those behind its hull of competing phases."]}}